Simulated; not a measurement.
{"formula": "AgMgVO4", "space_group": "Pnma", "property": "large polarons", "method": {"name": "r²SCAN, by Fröhlich's model and Feynman's solution of it, from the band masses, the Born charges and the vibrations at Γ", "program": "dft", "known_error": "In our tests on six simple semiconductors and halides, the electrons' coupling lay within 20% of the value that follows from measurements in five (listed by Devreese, arXiv:cond-mat/0004497) and was half of it in CuCl (whose measured phonon we took from memory), and holes, edges of d or f bands and compounds of Pb, Bi or Po weren't tested."}, "notes": ["Masses are in electron masses, at the polar phonons' energy from each band edge, and α is the Fröhlich coupling. The model leaves out short-range forces, which can trap a carrier whatever its α.", "Here k is in the reciprocal vectors of the cell that is given.", "The remaining notes are on the crystal's structure and ground state.", "r²SCAN puts Cu's and Ag's filled d levels too high, so such a compound's gap is typically 0.8 to 1.5 eV too narrow, and can close."], "caution": "Some of these results are doubtful; see the notes after them.", "structure": {"cell": {"a": 9.408, "b": 6.705, "c": 5.315}, "sites": [["Ag", "4c", 0.1507, 0.25, 0.4973], ["Mg", "4a", 0, 0, 0], ["V", "4c", 0.3218, 0.25, 0.023], ["O", "4c", 0.1348, 0.25, 0.0584], ["O", "4c", 0.3841, 0.25, 0.7141], ["O", "8d", 0.1144, 0.5516, 0.6833]], "relaxed_in": "r²SCAN", "starting_structure": "a calculated one from the Materials Project"}, "values": {"electron_frohlich_coupling": 4.02, "electron_polaron_binding_meV": 181, "electron_polaron_mass_m_e": 4.5, "hole_frohlich_coupling": 6.28, "hole_polaron_binding_meV": null, "hole_polaron_mass_m_e": null, "mean_longitudinal_polar_phonon_meV": 42}, "ground_state": {"method": "r²SCAN", "program": "dft", "energy_above_hull_meV_per_atom": 11, "magnetic_order": "none"}, "notes_on_the_results": {"notes": ["ε∞ is 4.35 and ε₀ is 18.5, and 1/ε∞ − 1/ε₀, as a mean over directions, is 0.173. The longitudinal polar modes that screen most lie between 11 and 114 meV. One mean stands for them only roughly.", "Electrons, at Γ: the conductivity mass is 1.3, and α uses ⟨√m⟩² = 1.4. Summed over the polar modes, α is 4.02, and with a mean phonon of 43 meV the length √(ħ/2mω) is 7.9 Å. The polaron is bound by 181 meV, and its mass is 4.5. With the band's anisotropy, the coupling is taken to add to the polaron's mass as α = 4.70 would in a round band. By direction and band, the masses run from about 0.79 to 3.0 or more, so one mass stands for them only roughly. Another valley at the zone-boundary point k = (0, 0.5, 0.5), 0.09 eV further from the gap, is left out.", "Holes, at a point near k = (0, 0.5, 0.4): the conductivity mass is 3.1, and α uses ⟨√m⟩² = 3.6, over 2 bands. Summed over the polar modes, α is 6.28, and with a mean phonon of 43 meV the length √(ħ/2mω) is 4.9 Å. The polaron is bound by 308 meV, and its mass is 150. With the band's anisotropy, the coupling is taken to add to the polaron's mass as α = 8.61 would in a round band. The bands' mixing, which is left out, would make the polaron heavier. By direction and band, the masses run from about 0.98 to 22 or more, so one mass stands for them only roughly. The polaron's binding and mass count as no value, since so strongly coupled a carrier may well trap itself and hop, which a large polaron's model doesn't describe."]}, "run_times": {"this_property": ["r²SCAN DFPT Γ-point phonons, permittivity and Born charges with their ground state (28 atoms, 48 k-points, further k-points of its own for the field's response): 2.2 min on 16 vCPUs (AMD EPYC).", "r²SCAN single point with band energies, 2 runs (28 atoms, 36 k-points): 16 s (bands at 56 k-points) and 17 s (bands at 105 k-points) on 16 vCPUs (AMD EPYC).", "r²SCAN single point with band energies, 4 runs (28 atoms, 36 k-points): from 15 s (bands at 12 k-points) to 21 s (bands at 10 k-points) on 4 vCPUs (AMD EPYC), summing to 72 s.", "Together these used 48 vCPU-minutes."]}}